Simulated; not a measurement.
{"step": "Si–H → bare Si + H in a nearby bond", "site": "a dangling bond on Si, backed by three C", "place": "0.8 Å into the 4H-SiC from interface 1, the Si face, (0001), of 4H-SiC under Al₂O₃", "stack": "Al₂O₃ on 4H-SiC(0001)", "series": ["H that leaves one passivated site, to end in a nearby bond (at H158, a dangling bond on Si, backed by three C) in a stack of Al₂O₃ on 4H-SiC(0001), by the charge", "the step X–H → bare X + H in a nearby bond (X is the site's own atom), at the dangling bonds in a stack of Al₂O₃ on 4H-SiC(0001)"], "model": "The clean cell has 285 atoms and is 11.1 × 11.1 Å in the plane. It repeats 12 Å of 4H-SiC and 12 Å of amorphous Al₂O₃, with no vacuum. The cell is a periodic stack of 12 Å of 4H-SiC(0001), at its own r²SCAN lattice in the plane, and 12 Å of amorphous Al₂O₃, of about 3.1 g/cm³. The channel's two faces have 13 Si–O, 7 C–Al, 6 C–O, 2 C–H and 2 Si–H bonds. The film has just enough oxygen to close every shell. The learned potentials NEP89 and PET-MAD melted the film and cooled it over about 90 ps, with restraints that kept the faces' chosen bonds, the layers and a small dipole, and kept it from crystallising. It was chosen from several such quenches for a clean gap and a weak field in the channel, in r²SCAN. r²SCAN made and undid 12 defects in it, to let it settle, and relaxed its atoms and its period. A real interface has many local structures, and this is only one model. The disorder of so small a cell leaves a built-in field of about 0.9 V/nm in the film, in HSE06, which shifts its levels with depth.", "method": "Plane-wave PAW DFT in our DFT code, with waves that fade out about a cutoff of 510 eV and end at 561, the one k-point (¼, ¼, ¼) and 0.01 eV of Gaussian smearing. A model of springs sketched routes for this step, with its possible partners and the sides from which they meet. PET-MAD and another learned potential followed those, and proposed 4 routes. The meta-GGA r²SCAN took a single point at each one's top, and relaxed the ends of the lowest 1, with all atoms free in a fixed lattice. It ran a climbing-image nudged elastic band of five inner images on 1 of them. The screened hybrid HSE06 then relaxed that route's ends and band again. The values in the double range-separated hybrid HISS are single points on HSE06's structures. The values in the GGA RPBE are single points on r²SCAN's structures. The periodic images of each stage's fitted dipole are removed by this study's own model of layered dielectrics. Every functional's start, top and end were solved with a search for lower electronic states. This is one step at one site of one model, and another mechanism can be lower. The energies have no vibrations, tunnelling or temperature.", "known_errors": "Against 10 measured activation energies of H₂'s reaction with dangling bonds and of the H's loss, with zero-point terms, HSE06 was 0.35 eV off on average (16% of their size). That missed our marks, but beat predicting no change between like cases. The others' mean misses were: HISS 0.36 eV (17%), r²SCAN 0.39 eV (18%). At the Si and Ge of a channel, its barriers counted from H₂ in the gas were on average 0.33 eV too low (21%), and its energies to free an H atom 0.48 eV too high (18%). Some of the measured barriers count from H₂ dissolved in the oxide, which could move that first error by 0.1 eV (6%) either way. Those are all in Si, SiGe, SiC or SiO₂, and no other material's, passivant's or step's energy was checked. In 162 cases drawn at random, a wider search from another seed found a top over 0.1 eV lower in r²SCAN for 11, by up to 1.05 eV (65% of its barrier). In 124 cases, VASP's r²SCAN barrier on the same structures differed by 0.01 eV on average (0.9%).", "notes": ["In HSE06 and r²SCAN H286 ends on C127 alone, and not midway in a bond.", "The two paths differ in whether C127–Si143 changes, so some of the functionals' spread may come from that."], "conventions": "The reaction energy is the end's less the start's. Each is this route's own local minimum, with the reactants or the products side by side, and their lowest form can lie well under it. Atoms keep their numbers in the clean stack, but for added ones and the site's own H, which follow those, and z runs across the layers. Each near atom is given in one periodic image, so a bond may cross the cell's edge. An IAO charge is an atom's charge in our DFT code's intrinsic atomic orbitals.", "bonds_in_HSE06": {"broken": ["C127–Si143", "Si143–H286"], "formed": ["C127–H286"]}, "barrier_eV": {"HSE06": 4.21, "HISS": 4.44, "r²SCAN": 4.22, "RPBE": 4.05}, "reverse_barrier_eV": {"HSE06": 0.42, "HISS": 0.4, "r²SCAN": 0.38, "RPBE": 0.42}, "reaction_energy_eV": {"HSE06": 3.79, "HISS": 4.03, "r²SCAN": 3.84, "RPBE": 3.63}, "agreement_of_the_functionals": {"spread_of_the_barrier": "0.39 eV, or 9% of HSE06's barrier", "all_give_the_reaction_energy_one_sign": true}, "paths": {"HSE06": {"distance_along_it_angstrom": [0.0, 1.23, 2.24, 3.24, 4.35, 5.29, 6.07], "uncorrected_energy_eV": [0.0, 2.46, 3.21, 3.66, 4.21, 4.01, 3.79], "lengths_angstrom": {"C127–Si139": [1.88, 1.88, 1.86, 1.91, 2.06, 1.98, 1.9], "C127–Si143": [1.89, 2.13, 2.74, 2.29, 2.0, 2.16, 2.3], "C127–H286": [2.74, 1.75, 1.11, 1.15, 1.11, 1.11, 1.12], "Si139–H286": [3.4, 2.4, 2.26, 2.08, 1.75, 1.84, 2.06], "Si143–H286": [1.49, 1.44, 1.7, 1.82, 2.63, 3.19, 3.41]}}, "r²SCAN": {"distance_along_it_angstrom": [0.0, 0.97, 2.03, 2.81, 3.84, 4.72, 5.47], "uncorrected_energy_eV": [0.0, 1.33, 3.18, 3.75, 4.22, 4.06, 3.84], "lengths_angstrom": {"C127–Si139": [1.89, 1.89, 1.87, 1.92, 2.08, 2.01, 1.91], "C127–H286": [2.75, 2.02, 1.17, 1.14, 1.11, 1.11, 1.12], "Si139–H286": [3.4, 2.63, 2.22, 2.05, 1.74, 1.8, 2.06], "Si143–H286": [1.49, 1.44, 1.65, 1.84, 2.6, 3.13, 3.39]}}}, "hydrogen's_vibrations_in_r²SCAN": {"moving_atoms_with_all_others_held": ["H286"], "harmonic_modes_per_cm": {"start": [792, 809, 2122], "top": [246, 1504, 2741], "end": [853, 983, 2635]}, "note": "The top's unstable mode needs atoms that are held here, so it isn't among these, and the top's zero-point term keeps a mode too many.", "zero_point_energy_to_add_eV": {"barrier": {"H": 0.048, "D": 0.034}, "reverse_barrier": {"H": 0.001, "D": 0.001}, "reaction_energy": {"H": 0.046, "D": 0.033}}}, "rates": {"about": "Estimates as (kT/h) exp(−barrier/kT), with any zero-point term above, and with no entropy or tunnelling. They are for atoms that already lie as at that end, so the supply of a reactant isn't in them. A barrier under 0.15 eV has none, nor has a path with no top between its ends, or an end that is held or that lies over a dip. The isotope ratio is from the harmonic partition functions of the modes above. An error of 0.1 eV is a factor of 18 at 125 °C, and of 6 at 400 °C.", "forward at 125 °C": {"log10_per_second": {"HSE06": -41.0, "HISS": -43.9, "r²SCAN": -41.1, "RPBE": -39.0}, "spread_in_decades": 4.9, "rate_over_that_with_D_for_every_moving_H": 0.6}, "forward at 400 °C": {"log10_per_second": {"HSE06": -18.7, "HISS": -20.5, "r²SCAN": -18.8, "RPBE": -17.5}, "spread_in_decades": 3.0, "rate_over_that_with_D_for_every_moving_H": 0.8}, "reverse at 125 °C": {"log10_per_second": {"HSE06": 7.6, "HISS": 7.8, "r²SCAN": 8.1, "RPBE": 7.6}, "spread_in_decades": 0.5, "rate_over_that_with_D_for_every_moving_H": 0.9}, "reverse at 400 °C": {"log10_per_second": {"HSE06": 10.0, "HISS": 10.1, "r²SCAN": 10.3, "RPBE": 10.0}, "spread_in_decades": 0.3, "rate_over_that_with_D_for_every_moving_H": 0.9}}, "electrons_in_HSE06": {"gap of 4H-SiC, eV": 3.13, "start": {"iao_charges": {"H286": -0.13, "Si143": 0.94, "C127": -1.09, "Si139": 1.28}}, "top": {"iao_charges": {"H286": 0.19, "Si143": 0.37, "C127": -0.94, "Si139": 1.32}, "localised orbitals over the valence edge of 4H-SiC": [{"eV": 1.27, "spin": "both", "filling": 1.0, "largest_shares": {"Si143": 0.52}}]}, "end": {"iao_charges": {"H286": 0.21, "Si143": 0.5, "C127": -1.03, "Si139": 1.29}, "localised orbitals over the valence edge of 4H-SiC": [{"eV": 0.73, "spin": "both", "filling": 1.0, "largest_shares": {"Si143": 0.5, "C126": 0.09, "C131": 0.08}}]}}, "ends_in_HSE06": {"start": [{"atom": "H286", "bonds_angstrom": {"Si143": 1.491}}, {"atom": "Si143", "bonds_angstrom": {"H286": 1.491, "C131": 1.869, "C127": 1.886, "C126": 1.886}, "bond_angles_degrees": [107.6, 108.1, 109.6, 110.0, 110.2, 111.3]}, {"atom": "C127", "bonds_angstrom": {"Si144": 1.874, "Si139": 1.885, "Si143": 1.886, "Si112": 1.896}, "bond_angles_degrees": [108.1, 108.6, 109.4, 109.8, 110.2, 110.7]}, {"atom": "Si139", "bonds_angstrom": {"O154": 1.665, "C123": 1.867, "C124": 1.882, "C127": 1.885}, "bond_angles_degrees": [106.8, 107.9, 108.6, 110.3, 110.8, 112.4]}], "end": [{"atom": "H286", "bonds_angstrom": {"C127": 1.117}}, {"atom": "Si143", "bonds_angstrom": {"C131": 1.93, "C126": 1.944}, "bond_angles_degrees": [103.5]}, {"atom": "C127", "bonds_angstrom": {"H286": 1.117, "Si144": 1.887, "Si139": 1.902, "Si112": 1.912}, "bond_angles_degrees": [71.8, 81.4, 81.8, 115.2, 116.1, 116.8]}, {"atom": "Si139", "bonds_angstrom": {"O154": 1.649, "C123": 1.851, "C124": 1.884, "C127": 1.902}, "bond_angles_degrees": [99.6, 109.4, 110.4, 111.6, 111.8, 113.6]}]}, "near_atoms_in_HSE06_angstrom": {"start": {"H286": [1.86, -1.85, 1.31], "C127": [0.58, -0.6, -0.77], "Si139": [-1.12, -1.12, -0.16], "Si144": [1.0, 1.13, -0.17], "O154": [-1.04, -1.17, 1.5], "O159": [0.88, 1.22, 1.48], "C124": [-2.39, 0.12, -0.78], "C128": [-0.26, 2.38, -0.77], "Si143": [1.89, -1.82, -0.18], "Si140": [-1.97, 1.84, -0.17], "Si112": [0.59, -0.59, -2.67], "C123": [-1.55, -2.84, -0.76], "C132": [2.71, 1.61, -0.76], "Si113": [-0.26, 2.37, -2.67], "Si109": [-2.4, 0.13, -2.67], "C94": [-1.11, -1.09, -3.29], "C99": [1.02, 1.13, -3.31], "Al274": [-0.32, -2.63, 2.81], "C131": [3.59, -1.34, -0.79], "C126": [1.46, -3.55, -0.79], "Si147": [4.0, 0.38, -0.13], "Si138": [-0.25, -4.04, -0.18], "Si108": [-1.54, -2.82, -2.66], "C95": [-1.96, 1.86, -3.31], "O162": [4.04, 0.25, 1.47], "O153": [-0.09, -4.02, 1.5], "Si116": [3.59, -1.33, -2.67], "Si111": [1.45, -3.55, -2.68], "Si148": [-3.29, -3.32, -0.18], "O257": [1.06, -3.65, 3.6], "Si146": [4.91, -2.49, -0.09], "Si142": [2.75, -4.77, -0.21]}, "top, those over 0.1 Å from the start": {"H286": [0.0, 0.0, 0.0], "Si139": [-1.26, -1.21, -0.14], "Si144": [1.15, 1.31, -0.17], "O159": [1.1, 1.41, 1.44], "Si143": [1.88, -1.84, 0.17], "C132": [2.81, 1.68, -0.8], "Al274": [-0.22, -2.64, 2.77]}, "end, those over 0.1 Å from the start": {"H286": [-0.32, 0.25, -1.35], "C127": [0.41, -0.44, -0.84], "Si143": [1.92, -1.88, 0.1]}}, "run_times": ["r²SCAN relaxation in our DFT code (285 atoms): 49 s on 16 vCPUs (AMD EPYC).", "r²SCAN single point with a search for lower states in our DFT code, 4 runs (285 atoms): 80 to 405 s each on 16 vCPUs (AMD EPYC, AMD EPYC 9755, Intel Xeon).", "sketches of the reaction's routes from a model of springs: 4 s on 2 vCPUs (Intel Xeon).", "searches for saddles and their ends with a learned potential, and not DFT (285 atoms): 18 s on one shared H100.", "r²SCAN single point in our DFT code, 4 runs (285 atoms): 47 to 113 s each on 16 vCPUs (Intel Xeon).", "r²SCAN relaxation of a reaction's end in our DFT code, 2 runs (285 atoms): 40 to 116 s each on 16 vCPUs (AMD EPYC 9755, AMD EPYC 9R45).", "search of the reaction's routes with the learned potential PET-MAD (285 atoms): 1,250 s on 16 vCPUs (AMD EPYC).", "r²SCAN elastic band in our DFT code (285 atoms): 979 s on 16 vCPUs (Intel Xeon).", "HSE06 relaxation in our DFT code (285 atoms): 221 s on 16 vCPUs (AMD EPYC).", "HSE06 single point with a search for lower states in our DFT code (285 atoms): 33 s on one H200.", "HSE06 relaxation of a reaction's end in our DFT code, 2 runs (285 atoms): 271 to 468 s each on 16 vCPUs (AMD EPYC 9755, Intel Xeon).", "HSE06 elastic band in our DFT code (285 atoms): 4,133 s on 32 vCPUs (AMD EPYC 9755).", "HSE06 single point with a search for lower states in our DFT code, 3 runs (285 atoms): 29 to 31 s each on one H100.", "HISS single point with a search for lower states in our DFT code, 3 runs (285 atoms): 44 to 65 s each on one H100.", "HISS single point with a search for lower states in our DFT code (285 atoms): 75 s on one H200.", "RPBE single point with a search for lower states in our DFT code, 4 runs (285 atoms): 59 to 151 s each on 16 vCPUs (AMD EPYC, Intel Xeon).", "r²SCAN displacements of hydrogen in our DFT code, 3 runs (285 atoms): 190 to 276 s each on 16 vCPUs (Intel Xeon)."]}